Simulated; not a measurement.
{"formula": "Nb2RhPt6", "space_group": "C2/m", "property": "relaxed structure and formation energy", "method": {"name": "r²SCAN", "program": "our DFT code", "known_error": "On alloys and other crystals with few anions or none in our tests, it missed measured formation enthalpies by 0.05 eV per atom and volumes by 1.5% on average. Its competing phases and elements may have used any of our builds. Put on one zero, their energies agreed within 0.13 meV per atom in nine of ten, but about one magnetic run in fifty ended in another state."}, "notes": ["A learned potential took the relaxation's first steps, and DFT finished it. No distortion of lower symmetry was looked for, except any that an order of spins or orbitals brings, so the crystal may be unstable against one.", "The values with spin–orbit coupling rest on a further run, with no atom moved. All the others leave it out. In our tests on six compounds, our DFT code and VASP differed by 0.01 eV per atom on average in the coupling's effect on the formation energy.", "The hull is built from a list of measured and predicted phases of these elements, in the same method. Most of those were relaxed by a learned potential and then loosely by DFT, which in a few left the potential's cell as it was.", "In our tests the cohesive energies of 22 transition metals missed by 0.4 eV per atom on average, and a compound carries its elements' errors in proportion.", "The states at the Fermi level are averaged over about 0.1 eV.", "A label such as Pt1 counts that element's sites, in the structure's order.", "The formation energy is relative to bcc Nb, fcc Rh and fcc Pt.", "Our list of phases has no other structure of this formula, so none was compared."], "values": {"formation_energy_eV_per_atom": -0.615, "energy_above_hull_meV_per_atom": 37, "cohesive_energy_eV_per_atom": 6.44, "band_gap_eV": 0.0, "states_at_fermi_level_per_eV_per_atom": 0.51, "unenhanced_sommerfeld_coefficient_mJ_per_K2_per_mol_of_atoms": 1.19, "density_g_per_cm3": 17.38, "volume_Å3_per_atom": 15.49, "magnetic_order": "none", "formation_energy_with_spin_orbit_eV_per_atom": -0.598, "band_gap_with_spin_orbit_eV": 0.0, "states_at_fermi_level_with_spin_orbit_per_eV_per_atom": 0.53, "dimensions_of_bonding": 3, "is_polar": false, "nearest_neighbours_Å": {"Nb–Pt": 2.67, "Pt–Pt": 2.67, "Nb–Rh": 2.73}, "neighbours": {"Nb": "9 Pt at 2.67 to 2.85 Å, 2 Rh at 2.73 Å and 1 Nb at 3.02 Å [cuboctahedron]", "Rh": "4 Nb at 2.73 Å and 8 Pt (2 at 2.75, 4 at 2.77 and 2 at 2.81 Å) [cuboctahedron]", "Pt1": "7 Pt at 2.67 to 2.91 Å, 1 Rh at 2.75 Å and 4 Nb (2 at 2.77 and 2 at 2.84 Å) [cuboctahedron]", "Pt2": "3 Nb (2 at 2.71 and 1 at 2.85 Å), 8 Pt at 2.74 to 2.92 Å and 1 Rh at 2.81 Å [cuboctahedron]", "Pt3": "2 Nb at 2.67 and 2.81 Å, 2 Rh at 2.77 Å and 8 Pt at 2.79 to 2.92 Å [cuboctahedron]"}, "shortest_distances_of_other_pairs_Å": {"Rh–Rh": 3.9}, "lowest_mixture_of_other_formulas": [{"formula": "NbPt3", "space_group": "Pmmn", "share_of_atoms": 0.556, "formation_energy_eV_per_atom": -0.724, "structure_is_from": "the Materials Project"}, {"formula": "NbRhPt4", "space_group": "Cmmm", "share_of_atoms": 0.333, "formation_energy_eV_per_atom": -0.533, "structure_is_by_analogy": true}, {"formula": "NbRh2Pt", "space_group": "P4/mmm", "share_of_atoms": 0.111, "formation_energy_eV_per_atom": -0.649, "structure_is_from": "OQMD"}], "energy_above_that_mixture_meV_per_atom": 37}, "structure": {"cell": {"a": 11.994, "b": 3.897, "c": 6.286, "beta": 108.4}, "sites": [["Nb", "4i", 0.4411, 0, 0.6797], ["Rh", "2a", 0, 0, 0], ["Pt", "4i", 0.1023, 0, 0.6662], ["Pt", "4i", 0.2188, 0, 0.3384], ["Pt", "4i", 0.3353, 0, 0.9952]], "relaxed_in": "r²SCAN", "before_relaxation": {"source": "a calculated one from the Alexandria database", "space_group": "C2/m", "cell": {"a": 12.089, "b": 3.935, "c": 6.327, "beta": 108.47}, "sites": [["Nb", "4i", 0.4411, 0, 0.6785], ["Rh", "2a", 0, 0, 0], ["Pt", "4i", 0.1027, 0, 0.6657], ["Pt", "4i", 0.2189, 0, 0.338], ["Pt", "4i", 0.3351, 0, 0.9955]]}}, "notes_on_the_results": {"notes": ["No lower state came from starting with parallel or opposed spins."]}, "run_times": {"relaxation_and_ground_state": ["The learned potential PET-MAD, first guess at the structure, which DFT may not use (9 atoms): 11 s on 4 vCPUs (AMD EPYC).", "Our DFT code, r²SCAN single point, 9 runs (9 atoms): from 10 s (240 k-points, light settings) to 20 s (225 k-points, spin-polarised, light settings) on 4 vCPUs (AMD EPYC), summing to 2.2 min.", "Our DFT code, r²SCAN single point, 5 runs: from 15 s (9 atoms, 720 k-points) to 36 s (18 atoms, 144 k-points, spin-polarised, light settings) on 16 vCPUs (AMD EPYC), summing to 1.9 min.", "Our DFT code, r²SCAN relaxation (9 atoms, 288 k-points, 5 steps): 12 s on 16 vCPUs (AMD EPYC).", "Our DFT code, r²SCAN single point with band energies (9 atoms, 360 k-points, bands at 463 k-points): 19 s on 16 vCPUs (AMD EPYC).", "Our DFT code, r²SCAN single point with density of states (9 atoms, 128 k-points, 1,024-point k-mesh for the density of states): 16 s on 16 vCPUs (AMD EPYC).", "Our DFT code, r²SCAN+SOC single point with density of states (9 atoms, 128 k-points, 1,024-point k-mesh for the density of states): 36 s on 16 vCPUs (AMD EPYC).", "Together these used 62 vCPU-minutes."]}}